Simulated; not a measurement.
{"formula": "ZnTe", "space_group": "F-43m", "property": "point defect", "of": {"defect": "Cu on Zn's site"}, "method": {"name": "r²SCAN+rVV10 supercell at one k-point, searched from several starting structures in PBEsol, corrected for its size, and set against HSE06's band edges", "program": "VASP 6.6.1, with our DFT code for the band edges and the permittivity, and pydefect 0.10.1 for the correction", "known_error": "Twenty-four acceptors' levels were 0.26 eV from measured ones on average, and mostly too deep; formation energies were 0.5 eV off for Schottky and Frenkel pairs, nearly all in halides, and a like calculation of neutral oxygen vacancies was 0.8 eV off."}, "notes": ["Charges from +1 to −3 were calculated, in a supercell of 54 atoms whose images lie 12.9 Å apart. There, at one mean-value k-point, away from Γ, VASP relaxed 14 defect structures with PBEsol, and then, with r²SCAN+rVV10, the best at each charge that the defect held. A relaxation stops, often at its first step in the second functional, once it is predicted to gain under 4 meV more in the first or 8 meV in the second, and that gain is counted. One that runs out of steps may have up to 50 meV left. The size correction (after Kumagai and Oba) uses a static permittivity of 10.3.", "Where Cu has a partly filled d or f shell, its levels are less sure, since r²SCAN misplaces such a shell.", "Only the nearest neighbours are listed, so longer bonds may be left out.", "The remaining notes are on the crystal's structure and ground state.", "The gap in r²SCAN+rVV10 is typically 20 to 30% too narrow, by our tests.", "With spin–orbit coupling a gap in r²SCAN+rVV10 is usually too narrow, so it needn't be nearer the real one than the gap without."], "caution": "Some of these results are doubtful; see the notes after them.", "values": {"host_band_gap_eV": 2.32, "stable_charges": [0, -1], "transition_levels": [{"charges": "0/-1", "above_valence_band_eV": 0.31, "below_conduction_band_eV": 2.01}], "formation_energy_with_fermi_level_at_valence_band_top_eV": {"0": 0.6, "-1": 0.91}, "formation_energy_with_fermi_level_in_mid_gap_eV": -0.25, "growth_for_these_energies": {"favours_the_defect": "most", "chemical_potentials_from_elements_at_0_K_eV": {"Cu": -0.13, "Zn": -1.06}, "in_equilibrium_with": ["solid CuTe from the Materials Project"]}, "unpaired_electrons": {"0": 1, "-1": 0}}, "measured": ["Measured on ZnTe (F-43m): defect level above the valence band 0.15 eV (for Cu, acceptor, Cu on Zn site).", "Measured on ZnTe (F-43m): defect level above the valence band 148 meV (for Cu, acceptor).", "Measured on ZnTe (F-43m): defect level above the valence band 0.15 eV (for Cu, acceptor, Zn site).", "Measured on ZnTe (F-43m): defect level above the valence band 0.148 eV (for Cu, acceptor)."], "structure": {"cell": {"a": 6.082}, "sites": [["Zn", "4a", 0, 0, 0], ["Te", "4c", 0.25, 0.25, 0.25]], "relaxed_in": "r²SCAN+rVV10", "starting_structure": "a calculated one from the Materials Project"}, "ground_state": {"method": "r²SCAN+rVV10", "program": "our DFT code", "energy_above_hull_meV_per_atom": 0, "magnetic_order": "none"}, "notes_on_the_results": {"notes": ["Aligned by the mean electrostatic potential, HSE06's valence-band top lies 0.26 eV below r²SCAN+rVV10's, and its conduction-band bottom 0.22 eV above r²SCAN+rVV10's, whose gap is 1.84 eV with the supercell's settings. These values leave out spin–orbit coupling, which narrows the ground state's gap by 0.28 eV. Unless it is said below, a deep level stays put while those edges move, so its depth changes by that edge's shift.", "At a charge of 0 the hole has a wide orbital made of the band's own states, so that hole's energy is counted from the valence-band top, and moves with it from r²SCAN to HSE06.", "At a charge of −1, it has 4 Te at 2.55 Å, where Zn had 4 Te at 2.63 Å. At a charge of 0, with one unpaired electron and 39% of the atoms' spin on one Cu and two Te, it has 4 Te at 2.54 to 2.57 Å, where Zn had 4 Te at 2.63 Å.", "The following capture's numbers are only for information, and aren't settled, since a carrier has a wide orbital, which so small a cell confines. At a charge of 0 the defect can capture an electron from the conduction-band bottom, which frees 2.01 eV. The atoms then move, by 0.8 amu^½ Å in mass-weighted distance, and give 0.06 eV to phonons, so the emission peaks at 1.95 eV. Of that relaxation, 0.04 eV is the correction for the cell's size, mostly for the ions' polarisation beyond it. The motion and its forces are only those within the cell. They relax too little within the cell for the phonons' energy to be told from noise, but by a classical estimate the band is 0.13 eV wide at half its height at 300 K. As it came, that energy is 21 meV, for a Huang–Rhys factor of 2.9, which is only for information. The two states' parabolas cross 15.3 eV up, which is the classical barrier to capture without light. Any error in HSE06's gap passes into these energies.", "With the Fermi level at the valence-band top, the formation energy is 0.65 eV at a charge of +1. By these runs that charge is never stable, and in a larger cell the defect may not keep it.", "With the Fermi level less than 1.41 eV below the conduction-band bottom its energy is below zero, so it would form until it had pushed the Fermi level back.", "The remaining notes are on the crystal's structure and ground state.", "The crystal's relaxation began in space group P3_1 with 6 atoms in the primitive cell, and ended within 0.03 Å of the higher symmetry of space group F-43m."]}, "run_times": {"this_property": ["Our DFT code, r²SCAN single point, 2 runs (2 atoms): 4 s (6×6×6 k-mesh) and 6 s (9×9×9 k-mesh) on 4 vCPUs.", "Our DFT code, r²SCAN single point with band energies, 3 runs (2 atoms): from 5 s (7×7×7 k-mesh, bands at 4 k-points) to 7 s (6×6×6 k-mesh, bands at 45 k-points) on 4 vCPUs (AMD EPYC), summing to 18 s.", "Our DFT code, HSE06 single point with band energies (2 atoms, 6×6×6 k-mesh, bands at 3 k-points): 13 s on 16 vCPUs (AMD EPYC).", "Our DFT code, r²SCAN DFPT Γ-point phonons, permittivity and Born charges with their ground state (2 atoms, 7×7×7 k-mesh, further k-points of its own for the field's response): 16 s on 4 vCPUs (AMD EPYC).", "pydefect, finite-size charge corrections, 18 runs: 2 to 3 s each on 4 vCPUs, summing to 37 s.", "Its runs, timed or not, include those on the perfect crystal, and any on an element, but not those behind its hull of competing phases."]}}